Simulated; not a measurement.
{"formula": "Sc4Ir2Zn", "space_group": "R-3m", "property": "orbital make-up of the electronic states", "method": {"name": "r²SCAN, with Löwdin's projections of the states", "program": "our DFT code", "known_error": "In our tests on 61 crystals, our DFT code and VASP agreed within 0.05 eV on a centre and 1 point on a share nine times in ten, but another choice of orbitals often changes a share by 10 to 60% of itself, and typically moves a centre by 0.1 eV, or by 0.3 for an early metal's d and 0.7 for a metal's p."}, "notes": ["Our DFT code projects the states on free atoms' orbitals, made orthogonal by Löwdin's method, and our own script averages over energy, so counts and shares are approximate.", "A shell's centre is the mean energy of the middle 80% of its filled states, over all its element's atoms, and its marks are the means around their 10% and 90% points. Its count includes its share of the bonds, so a formally empty shell has one too.", "In our tests against measurement (in arXiv:1505.05245 and arXiv:2007.11150), r²SCAN put the d states of Zn and Cd 1.6 to 3.2 eV too high.", "Energies are from the Fermi level, and states are counted down to −12 eV, or −17 for Sc 3d and Zn 3d. A shell may have gaps between its marks, so its centre is a mean and needn't be a level. Weight in a distant band can pull a mark far out, and the centre too.", "Densities of states are of both spins, and are converged to about 5%, except beside narrow peaks and in dips. Those at the Fermi level are averaged over about 0.1 eV, so beside a steep edge they take in its tail.", "The rest of the states lies in shells that aren't named, such as most elements' outer s, or in no orbital, as between the atoms. Most metals' empty p shells aren't projected on, so their neighbours' counts and shares take in part of that weight.", "The d shell of Sc is wide enough to take in part of the neighbours' states, so its weight in the filled states and at the Fermi level can be too high.", "These states are calculated without spin–orbit coupling, which would split Ir 5d."], "structure": {"cell": {"a": 4.582, "c": 21.922}, "sites": [["Sc", "6c", 0, 0, 0.1296], ["Sc", "6c", 0, 0, 0.381], ["Ir", "6c", 0, 0, 0.2532], ["Zn", "3a", 0, 0, 0]], "relaxed_in": "r²SCAN", "starting_structure": "a calculated one from the Alexandria database"}, "values": {"filled_shells": {"Sc 3d": {"electrons_per_atom": 1.9, "centre_eV": -2.13, "lower_mark_eV": -4.1, "upper_mark_eV": -0.3}, "Ir 5d": {"electrons_per_atom": 8.2, "centre_eV": -2.91, "lower_mark_eV": -3.6, "upper_mark_eV": -2.2}, "Zn 3d": {"electrons_per_atom": 9.9, "centre_eV": -7.46, "lower_mark_eV": -7.5, "upper_mark_eV": -7.4}}, "states_at_the_fermi_level_per_eV_per_atom": 0.67, "mean_states_per_eV_per_atom_in_ranges_from_the_fermi_level": {"−1.5 to 0 eV": 0.48, "−0.3 to 0 eV": 0.68, "0 to 0.3 eV": 0.62, "0 to 1.5 eV": 0.74}, "shares_at_the_fermi_level_percent": {"Sc 3d": 62, "Ir 5d": 6, "the rest": 31}, "states_at_the_fermi_level_per_eV_per_atom_of_its_element": {"Sc 3d": 0.73, "Ir 5d": 0.15, "Zn 3d": 0.019}}, "ground_state": {"method": "r²SCAN", "program": "our DFT code", "energy_above_hull_meV_per_atom": 15, "magnetic_order": "none"}, "notes_on_the_results": {"notes": ["Within 1.5 eV of the Fermi level the density of states, per eV and atom and averaged over about 0.1 eV, is highest (1.35) at +1.35 eV. Within 1.5 eV of the Fermi level it is lowest (0.14) at −1.00 eV."]}, "run_times": {"this_property": ["Our DFT code, r²SCAN single point with density of states (7 atoms, 9×9×9 k-mesh, 17×17×17 k-mesh for the density of states): 22 s on 16 vCPUs (AMD EPYC)."]}}